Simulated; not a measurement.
{"formula": "Ca5GeSe6", "space_group": "C2/m", "property": "electronic permittivity and Born charges", "method": {"name": "HSE06 perturbation theory, with the ions held, on the structure from r²SCAN+rVV10", "program": "dft", "known_error": "In our tests of HSE06 on 19 crystals without moments, the electronic permittivity was typically 2% from the measured one, and at worst 35% too low."}, "notes": ["The indices and the reflectance, at normal incidence, hold well below the gap and above the vibrations, and the polarisability is by Clausius and Mossotti's relation. A single permittivity is a mean over directions, and the single index and the reflectance follow from the mean electronic permittivity. The principal indices are listed lowest first, and the birefringence is their spread.", "Tensors have x along a and y in the plane of a and b, and a Born tensor is that of the atom at its site's listed position, with a row for each direction of the field. An element's sites are numbered in the structure's order.", "The structure's stability wasn't tested in HSE06.", "The remaining notes are on the crystal's structure and ground state.", "The gap in r²SCAN+rVV10 is typically 20 to 30% too narrow, by our tests."], "caution": "Some of these results are doubtful; see the notes after them.", "values": {"electronic_permittivity": 6.08, "refractive_index": 2.47, "principal_refractive_indices": [2.464, 2.466, 2.47], "birefringence": 0.006, "reflectance_below_the_gap": 0.179, "electronic_polarisability_Å3_per_formula_unit": 45.6, "electronic_permittivity_tensor": [[6.1, 0, 0.01], [0, 6.07, 0], [0.01, 0, 6.08]], "born_charges_e": [{"site": "Ca1", "mean": 2.44, "tensor": [[2.71, 0, -0.05], [0, 1.88, 0], [-0.07, 0, 2.74]]}, {"site": "Ca2", "mean": 2.44, "tensor": [[2.09, 0, 0.02], [0, 2.5, 0], [0.04, 0, 2.74]]}, {"site": "Ca3", "mean": 2.2, "tensor": [[2.41, 0, 0], [0, 2.41, 0], [-0.01, 0, 1.78]]}, {"site": "Ge", "mean": 3.85, "tensor": [[3.91, 0, -0.01], [0, 3.85, 0], [0.02, 0, 3.78]]}, {"site": "Se1", "mean": -2.59, "tensor": [[-2.95, 0, 0.52], [0, -2.26, 0], [0.49, 0, -2.57]]}, {"site": "Se2", "mean": -2.6, "tensor": [[-2.43, 0.36, -0.26], [0.25, -2.76, 0.46], [-0.25, 0.43, -2.61]]}]}, "structure": {"cell": {"a": 7.191, "b": 12.453, "c": 7.19, "beta": 109.47}, "sites": [["Ca", "2a", 0, 0, 0], ["Ca", "4g", 0, 0.3338, 0], ["Ca", "4h", 0, 0.1667, 0.5], ["Ge", "2d", 0, 0.5, 0.5], ["Se", "4i", 0.2543, 0, 0.7459], ["Se", "8j", 0.2461, 0.3361, 0.7469]], "relaxed_in": "r²SCAN+rVV10", "starting_structure": "a calculated one from the Alexandria database"}, "ground_state": {"method": "r²SCAN+rVV10", "program": "dft", "energy_above_hull_meV_per_atom": 40, "magnetic_order": "none"}, "notes_on_the_results": {"notes": ["Those differ slightly, which adds to the error of any difference between the runs, and can by itself fail a check.", "The field's k-mesh was a little too coarse. So HSE06's response is corrected by two thirds of the change that r²SCAN shows from that mesh to a converged one, since HSE06's electronic permittivity changed by about that share in our tests. Uncorrected, the mean electronic permittivity is 5.97."]}, "run_times": {"this_property": ["HSE06 single point (12 atoms, 16 k-points): 21 s on 16 vCPUs (Intel Xeon).", "HSE06 DFPT permittivity and Born charges with their ground state (12 atoms, 16 k-points): 25 min on 16 vCPUs (Intel Xeon).", "r²SCAN DFPT permittivity and Born charges with their ground state (12 atoms, 16 k-points): 76 s on 16 vCPUs (Intel Xeon).", "r²SCAN DFPT permittivity and Born charges with their ground state (12 atoms, 60 k-points, further k-points of its own for the field's response): 19 s on 16 vCPUs (AMD EPYC).", "Together these used 7.1 vCPU-hours."]}}